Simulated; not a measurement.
{"formula": "La2Mg4CoPt", "space_group": "Amm2", "property": "plasma frequency and Fermi velocity", "method": {"name": "r²SCAN", "program": "The DFT code and BoltzTraP2 26.3.1", "known_error": "In our tests on 28 metals, its plasma frequencies missed the measured ones by 13% in the median and were mostly too high, most of all in the magnets Fe and FeSn, at 1.7 and 2.6 times the measured."}, "notes": ["BoltzTraP2 interpolated the bands from 1340 irreducible k-points. The sums over the Fermi surface are at 300 K, without spin–orbit coupling. The plasma frequency is Drude's, unscreened. All electrons are taken to have one mean free path λ, which isn't calculated. Correlations that make electrons heavier are left out.", "These are the figures of the magnetic order that is given, and can change much with that order.", "The remaining notes are on the crystal's structure and ground state.", "r²SCAN puts the magnetic metals Cr, Fe and Co too low in energy beside many of their compounds, so one that has been made can seem unstable, most of all where that element is among its competing phases.", "r²SCAN can give a metal moments that are too large, or that the real one lacks, and can choose the wrong order."], "structure": {"cell": {"a": 8.472, "b": 4.258, "c": 10.389}, "sites": [["La", "2a", 0, 0, 0], ["La", "2b", 0.5, 0, 0.1158], ["Mg", "4c", 0.1953, 0, 0.7133], ["Mg", "4c", 0.306, 0, 0.4], ["Co", "2a", 0, 0, 0.284], ["Pt", "2b", 0.5, 0, 0.8282]], "relaxed_in": "r²SCAN", "starting_structure": "a calculated one from the Open Quantum Materials Database"}, "values": {"plasma_frequency_eV": 2.64, "rms_fermi_velocity_1e5_m_per_s": 3.51, "resistivity_times_mean_free_path_1e-16_ohm_m2": 27.8, "lowest_plasma_frequency_eV": 1.82, "highest_plasma_frequency_eV": 3.37, "resistivity_times_mean_free_path_along_best_axis_1e-16_ohm_m2": 18.6, "resistivity_times_mean_free_path_along_worst_axis_1e-16_ohm_m2": 46.4, "spin_polarisation_of_current_percent": 31}, "ground_state": {"method": "r²SCAN", "program": "dft", "energy_above_hull_meV_per_atom": 60, "magnetic_order": "ferromagnetic"}, "notes_on_the_results": {"notes": ["The plasma frequency is 3.37 eV along b, 2.50 along a and 1.82 along c, with a root mean square of 2.64.", "The resistivity times λ is 18.6 × 10⁻¹⁶ Ω m² along b, 30.7 along a and 46.4 along c, with a harmonic mean of 27.8.", "The mean plasma frequency is 2.14 eV for the majority spin and 1.55 eV for the minority spin, which add in squares. In these sums the two spins have 0.22 and 0.29 states per eV and atom, with root-mean-square velocities of 4.30 and 2.74 × 10⁵ m/s. With one relaxation time, the current's spin polarisation is 31%, in favour of the majority spin."]}, "run_times": {"this_property": ["r²SCAN single point with band energies, 8 runs (8 atoms, 600 k-points, spin-polarised): from 46 s (bands at 204 k-points) to 71 s (bands at 670 k-points) on 16 vCPUs (AMD EPYC), summing to 7.6 min.", "BoltzTraP2, band interpolation and Boltzmann transport, 4 runs (8 atoms, 12 bands): from 5 s (88 irreducible k-points) to 13 s (1,340 irreducible k-points) on 4 vCPUs (AMD EPYC), summing to 33 s.", "Together these used 2.1 vCPU-hours."]}}